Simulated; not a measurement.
{"formula": "Au2SeS", "space_group": "Cm", "property": "Seebeck coefficient against doping and temperature", "of": {"carriers": "holes"}, "method": {"name": "Boltzmann equation at a constant relaxation time, on r²SCAN's bands with spin–orbit coupling and without rVV10", "program": "The DFT code and BoltzTraP2 26.3.1", "known_error": "In our tests on 18 doped crystals with gaps under 1 eV in r²SCAN, it missed 76 measured coefficients by 24 μV/K in the median, and nine in ten by under 100."}, "notes": ["BoltzTraP2 interpolated the bands from 651 k-points that symmetry leaves distinct, and misses further points near the edges by about 1 meV.", "The undoped values hang on the gap, and the coefficient above all on the assumption that electrons and holes have the same relaxation time.", "Each mass is that of one parabolic band with as many holes and the same conductivity or Seebeck coefficient. Those are of the holes alone, and count the undoped crystal's own among them.", "The values without an axis are for grains of all orientations side by side. In so low a symmetry the axes are the conductivity's principal ones, which are found anew at each doping and temperature.", "While one sign of carrier conducts, the coefficient depends on how the relaxation time changes with energy, and not on its length. The second set of values has scattering in proportion to the density of states, which in doped crystals missed measurements by more, nearly always falling short, and sometimes had the wrong sign.", "The highest power factor is sought among the dopings of 10¹⁷ to 10²¹ per cm³ that give the coefficient the carriers' own sign, and leave the Fermi level within 0.5 eV of the gap.", "Doping only moves the Fermi level in the static crystal's bands, which is crude at 10²¹ per cm³. Phonon drag and polarons are left out, and whether the crystal can be so doped or so heated isn't calculated."], "caution": "Some of these results are doubtful; see the notes after them.", "structure": {"cell": {"a": 8.284, "b": 3.59, "c": 6.262, "beta": 104.91}, "sites": [["Au", "2a", 0, 0, 0], ["Au", "2a", 0.4996, 0, 0.4857], ["Se", "2a", 0.1581, 0, 0.7236], ["S", "2a", 0.8529, 0, 0.2667]], "relaxed_in": "r²SCAN+rVV10", "starting_structure": "a calculated one from the Open Quantum Materials Database"}, "values": {"net_doping_per_cm3": [1e+18, 1e+19, 1e+20, 1e+21], "seebeck_coefficient_microvolt_per_K": {"300 K": [409, 346, 163, 44], "600 K": [-100, 89, 232, 86], "900 K": [-89, -52, 190, 120]}, "seebeck_coefficient_with_scattering_by_density_of_states_microvolt_per_K": {"300 K": [157, 274, 124, 20], "600 K": [-210, -114, 169, 44], "900 K": [-166, -154, 38, 65]}, "seebeck_coefficient_by_axis_microvolt_per_K": {"best conducting": {"300 K": [417, 340, 159, 42], "600 K": [-109, 93, 229, 81], "900 K": [-98, -60, 192, 112]}, "second": {"300 K": [359, 356, 168, 47], "600 K": [-160, 21, 236, 93], "900 K": [-131, -99, 170, 134]}, "third": {"300 K": [477, 345, 164, 44], "600 K": [173, 252, 237, 84], "900 K": [109, 138, 223, 117]}}, "conductivity_over_relaxation_time_1e18_per_ohm_m_s": {"300 K": [0.051, 0.43, 4.2, 37], "600 K": [0.92, 0.9, 4.1, 36], "900 K": [3.6, 3.4, 4.7, 35]}, "conductivity_over_relaxation_time_by_axis_1e18_per_ohm_m_s": {"best conducting": {"300 K": [0.079, 0.68, 6.5, 53], "600 K": [1.3, 1.3, 6.1, 51], "900 K": [5.1, 4.8, 6.8, 48]}, "second": {"300 K": [0.048, 0.39, 4.0, 38], "600 K": [1.1, 1.0, 4.0, 38], "900 K": [4.4, 4.2, 5.0, 37]}, "third": {"300 K": [0.026, 0.23, 2.2, 21], "600 K": [0.29, 0.39, 2.2, 20], "900 K": [1.2, 1.2, 2.5, 19]}}, "undoped_seebeck_coefficient_microvolt_per_K": {"300 K": -191, "600 K": -119, "900 K": -93}, "undoped_seebeck_coefficient_with_scattering_by_density_of_states_microvolt_per_K": {"300 K": -362, "600 K": -215, "900 K": -167}, "undoped_seebeck_coefficient_by_axis_microvolt_per_K": {"best conducting": {"300 K": -195, "600 K": -128, "900 K": -102}, "second": {"300 K": -290, "600 K": -175, "900 K": -135}, "third": {"300 K": 295, "600 K": 157, "900 K": 106}}, "undoped_conductivity_over_relaxation_time_1e18_per_ohm_m_s": {"300 K": 0.034, "600 K": 0.95, "900 K": 3.6}, "undoped_conductivity_over_relaxation_time_by_axis_1e18_per_ohm_m_s": {"best conducting": {"300 K": 0.052, "600 K": 1.4, "900 K": 5.1}, "second": {"300 K": 0.042, "600 K": 1.2, "900 K": 4.5}, "third": {"300 K": 0.0091, "600 K": 0.29, "900 K": 1.2}}, "undoped_carriers_of_each_sign_per_cm3": {"300 K": 2.3e+17, "600 K": 7e+18, "900 K": 2.8e+19}, "fermi_level_below_the_valence_band_top_eV": {"300 K": [-0.09, -0.03, 0.05, 0.24], "600 K": [-0.14, -0.11, 0.01, 0.23], "900 K": [-0.16, -0.14, -0.05, 0.21]}, "conductivity_mass_in_electron_masses": {"300 K": [0.65, 0.65, 0.67, 0.76], "600 K": [0.69, 0.69, 0.7, 0.78], "900 K": [0.73, 0.73, 0.74, 0.81]}, "seebeck_mass_in_electron_masses": {"300 K": [1.5, 1.5, 1.5, 1.5], "600 K": [1.5, 1.5, 1.5, 1.5], "900 K": [1.5, 1.5, 1.5, 1.5]}, "highest_power_factor_over_relaxation_time_1e10_W_per_m_K2_s": {"300 K": 11, "600 K": 29, "900 K": 51}, "doping_at_that_power_factor_per_cm3": {"300 K": 1e+20, "600 K": 4e+20, "900 K": 8e+20}, "seebeck_coefficient_at_that_power_factor_microvolt_per_K": {"300 K": 146, "600 K": 137, "900 K": 132}, "gap_of_these_bands_eV": 0.23}, "ground_state": {"method": "r²SCAN+rVV10", "program": "dft", "energy_above_hull_meV_per_atom": 4, "magnetic_order": "none"}, "notes_on_the_results": {"notes": ["The undoped crystal's own electrons and holes change the coefficient by 10 μV/K or more up to 10¹⁸ per cm³ at 300 K, up to 10¹⁹ at 600 K and up to 10²⁰ at 900 K, and the second set's often at heavier doping and lower temperature too. Those values, of which some even have their sign reversed, hang on the gap, and on giving electrons and holes the same relaxation time. r²SCAN usually makes a gap too narrow. HSE06 gives these bands a gap of 0.55 eV.", "The bands have a gap of 0.23 eV, against a gap of 0.27 eV without spin–orbit coupling.", "Within 0.3 eV of their top, the valence bands have maxima at a point near k = (0.85, 0, −0.38) (2 valleys, in one spin–orbit branch), at the zone-boundary point k = (0, 0, 0.5) (one valley, 0.02 eV lower) and at the zone-boundary point k = (1, 0, −0.5) (one valley, in one spin–orbit branch, 0.03 eV lower). Here k is in the reciprocal axes of the conventional cell. Valleys with a barrier of under 15 meV between them count as one. Where the coupling parts the spins, a valley that is named for a point may lie beside it.", "The remaining notes are on the crystal's structure and ground state.", "In r²SCAN+rVV10, a gap as narrow as this crystal's is often half the real one, or less."]}, "run_times": {"this_property": ["r²SCAN single point, 2 runs (4 atoms): 9 s (98 k-points) and 44 s (450 k-points) on 4 vCPUs (AMD EPYC).", "r²SCAN single point with band energies, 4 runs (4 atoms, 240 k-points): from 9 s (bands at 15 k-points) to 26 s (bands at 371 k-points) on 4 vCPUs (AMD EPYC), summing to 58 s.", "r²SCAN+SOC single point with band energies, 3 runs (4 atoms, 200 k-points): from 15 s (bands at 264 k-points) to 20 s (bands at 299 k-points) on 16 vCPUs, summing to 53 s.", "BoltzTraP2, band interpolation and Boltzmann transport (4 atoms, 8 bands, 651 irreducible k-points): 11 s on 4 vCPUs (AMD EPYC).", "BoltzTraP2, band interpolation and search for valleys (4 atoms, 8 bands, 651 irreducible k-points): 8 s on 4 vCPUs (AMD EPYC).", "Together these used 23 vCPU-minutes."]}}